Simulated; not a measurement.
{"formula": "Mn3CoP2", "space_group": "Pmc2_1", "property": "magnetic moments under pressure", "method": {"name": "r²SCAN, from cells of slightly less and more volume with the shape and atoms relaxed, at 0 K", "program": "dft", "known_error": "In our tests of r²SCAN on three strongly magnetic metals, the net moment's fall with pressure was within 12% of the measured one in two of them, but three times too small in YFe₂, and in 29 crystals whose d ln m/d ln V was 1 or more, another meta-GGA found no magnetic order in half, and typically differed by a factor of two in the rest."}, "notes": ["r²SCAN can give V, Cr or Mn moments that are too large, or that the real metal lacks, and may then make it far too soft. In one test, on ten metals in which a third or more of the atoms were of those elements and had at least 1 μB, three bulk moduli were 24 to 43% below the measured ones, and the rest within 18%.", "The remaining notes are on the crystal's structure and ground state.", "r²SCAN puts the magnetic metals Cr, Fe and Co too low in energy beside many of their compounds, so one that has been made can seem unstable, most of all where that element is among its competing phases.", "r²SCAN can give a metal moments that are too large, or that the real one lacks, and can choose the wrong order.", "r²SCAN's large moments on Mn made several metals' volumes over 5% too large in our tests."], "caution": "The crystal's structure or ground state is in some doubt; see the notes after the results.", "structure": {"cell": {"a": 3.566, "b": 6.653, "c": 5.965}, "sites": [["Mn", "2a", 0, 0.079, 0], ["Mn", "2a", 0, 0.3131, 0.3672], ["Mn", "2b", 0.5, 0.4225, 0.0433], ["Co", "2b", 0.5, 0.1826, 0.6715], ["P", "2a", 0, 0.374, 0.7374], ["P", "2b", 0.5, 0.1236, 0.3021]], "relaxed_in": "r²SCAN", "starting_structure": "a guess, made by putting other elements into another crystal's structure, and relaxing or resizing it with learned potentials"}, "values": {"log_moment_slope_with_log_volume": 0.81, "hydrostatic_bulk_modulus_GPa": 164}, "ground_state": {"method": "r²SCAN", "program": "dft", "energy_above_hull_meV_per_atom": 17, "magnetic_order": "antiferromagnetic", "kind_of_order_is_decided_in_this_method": false}, "notes_on_the_results": {"notes": ["With 2% less and more volume (steps of 0.02 in ln V), and the shape and atoms relaxed, in the same magnetic order, the pressure changes by +3.44 and −3.10 GPa, which is a bulk modulus of 164 GPa. Each 1% of volume changes a by 0.34%, b by 0.24% and c by 0.42%.", "The integral of the spin density's size, which is 1.45 μB per atom, changes by −1.63% when squeezed and by +1.61% when stretched, so d ln m/d ln V is 0.81.", "The remaining notes are on the crystal's structure and ground state.", "The magnetic order is undecided, since the runs disagree on how the lowest states rank.", "Against the structure on which the magnetic orders were first compared, the lowest one's relaxation strains the crystal by up to 3.5% and shifts atoms by up to 0.09 Å.", "The ground state's bands, in r²SCAN, touch or overlap only slightly, and that functional can close a real gap."]}, "run_times": {"this_property": ["r²SCAN relaxation in a fixed cell, 6 runs (24 atoms, 324 k-points, spin-polarised): from 67 s (1 step) to 3.5 min (4 steps) on 16 vCPUs, summing to 12 min."]}}